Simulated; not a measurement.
{"formula": "MgInSn", "space_group": "I4mm", "property": "Mössbauer parameters", "of": {"nucleus": "119Sn"}, "method": {"name": "r²SCAN", "program": "dft", "known_error": "In our tests its isomer shifts missed 27 measured ones by 0.12 mm/s on average, and its splittings were typically a quarter off, and too large for tin(II)."}, "notes": ["The parameters are for atoms at rest. Velocities are for the γ ray of 23.87 keV. The splitting has the sign of eQVzz, for the excited level's tabulated quadrupole moment Q of −132 mb (Stone, IAEA, INDC(NDS)-0833, 2021).", "The isomer shift is against CaSnO₃ or SnO₂, from the density at the nucleus by a straight line that is fitted to the measured shifts of 27 sites. How well it ranks similar crystals hasn't been tested.", "Spin–orbit coupling is left out, which can move the gradients at and beside In and Sn. In our tests it moved some heavy elements' by next to nothing, and Bi's in Bi₂Se₃ by over half.", "The remaining notes are on the crystal's structure and ground state.", "r²SCAN puts grey tin, the reference for Sn, about 0.1 eV per atom too far below white tin, the metal (against the real difference in Mehl et al., arXiv:2010.07168). So a metal's formation energy can be about 0.1 eV too high for each Sn atom, as our fit to measured intermetallics also finds, with a wide scatter. That changes its energy above the hull only where elemental Sn is a competing phase."], "caution": "The crystal's structure or ground state is in some doubt; see the notes after the results.", "values": {"sites": {"Sn": {"isomer_shift_mm_per_s": 2.66, "quadrupole_splitting_mm_per_s": 0.41, "Vzz_1e21_V_per_m2": -4.98, "asymmetry": 0, "Vzz_axis": "along c"}}}, "structure": {"cell": {"a": 3.364, "c": 12.985}, "sites": [["Mg", "2a", 0, 0, 0], ["In", "2a", 0, 0, 0.3388], ["Sn", "2a", 0, 0, 0.6586]], "relaxed_in": "r²SCAN", "starting_structure": "a calculated one from the Alexandria database"}, "ground_state": {"method": "r²SCAN", "program": "dft", "energy_above_hull_meV_per_atom": 123, "magnetic_order": "none"}, "notes_on_the_results": {"notes": ["By Löwdin's projections, Sn's valence shell holds 1.68 s and 2.79 p electrons, of which the p orbital along the axis of Vzz holds 1.01 electrons, and the two across it 0.89 each on average. These counts move charge from anions to cations, so they compare only between sites with like neighbours, and to about 0.03 electron. In our tests an imbalance of under 0.2 electron followed the gradient poorly. In a few test crystals an s electron was worth about +3.6 mm/s of shift, and a p electron −0.4.", "The remaining notes are on the crystal's structure and ground state.", "Another structure of this formula, one from Alexandria in space group P-62m, lies 57 meV per atom below the crystal."]}, "run_times": {"this_property": ["r²SCAN single point with electric field gradients (3 atoms, 13,824 k-points): 16 s on 16 vCPUs (AMD EPYC).", "r²SCAN single point with electric field gradients (3 atoms, 6,561 k-points): 21 s on 4 vCPUs (AMD EPYC).", "r²SCAN single point (3 atoms, 3,087 k-points): 14 s on 4 vCPUs (AMD EPYC).", "Together these used 6.6 vCPU-minutes."]}}